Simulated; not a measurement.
{"formula": "NiRh2S4", "space_group": "Imma", "property": "relaxed structure and formation energy", "method": {"name": "r²SCAN", "program": "dft", "known_error": "On compounds other than oxides and halides in our tests, it missed measured formation enthalpies by 0.06 eV per atom and volumes by 1.6% on average. Its competing phases and elements may have used any of our builds. Put on one zero, their energies agreed within 0.13 meV per atom in nine of ten, but about one magnetic run in fifty ended in another state."}, "notes": ["A learned potential took the relaxation's first steps, and DFT finished it. No distortion of lower symmetry was looked for, except any that an order of spins or orbitals brings, so the crystal may be unstable against one.", "The hull is built from a list of measured and predicted phases of these elements, in the same method. Most of those were relaxed by a learned potential and then loosely by DFT, which in a few left the potential's cell as it was.", "In our tests the cohesive energies of 22 transition metals missed by 0.4 eV per atom on average, and a compound carries its elements' errors in proportion.", "The states at the Fermi level are averaged over about 0.1 eV.", "A label such as Rh1 counts that element's sites, in the structure's order.", "The formation energy is relative to ferromagnetic fcc Ni, fcc Rh and orthorhombic S₈."], "values": {"formation_energy_eV_per_atom": -0.51, "energy_above_hull_meV_per_atom": 79, "cohesive_energy_eV_per_atom": 4.42, "band_gap_eV": 0.0, "states_at_fermi_level_per_eV_per_atom": 0.47, "unenhanced_sommerfeld_coefficient_mJ_per_K2_per_mol_of_atoms": 1.12, "density_g_per_cm3": 5.76, "volume_Å3_per_atom": 16.18, "magnetic_order": "none", "dimensions_of_bonding": 3, "is_polar": false, "nearest_neighbours_Å": {"Rh–S": 2.25, "Ni–S": 2.29}, "neighbours": {"Ni": "6 S (2 at 2.29 and 4 at 2.32 Å) [NiS₆ octahedron, angles 85 to 95°]", "Rh1": "6 S (4 at 2.35 and 2 at 2.36 Å) [RhS₆ octahedron, angles 84 to 96°]", "Rh2": "4 S (2 at 2.25 and 2 at 2.26 Å) [RhS₄ tetrahedron, angles 106 to 113°]", "S1": "2 Rh at 2.25 and 2.36 Å and 2 Ni at 2.32 Å", "S2": "3 Rh (1 at 2.26 and 2 at 2.35 Å) and 1 Ni at 2.29 Å"}, "shortest_distances_of_other_pairs_Å": {"Ni–Ni": 3.4, "Ni–Rh": 3.42, "Rh–Rh": 3.44}, "lowest_mixture_of_other_formulas": [{"formula": "Rh2S3", "space_group": "Pbcn", "share_of_atoms": 0.714, "formation_energy_eV_per_atom": -0.626, "structure_is_from": "the Materials Project"}, {"formula": "NiS", "space_group": "P6_3/mmc", "share_of_atoms": 0.286, "formation_energy_eV_per_atom": -0.486}], "energy_above_that_mixture_meV_per_atom": 76}, "structure": {"cell": {"a": 6.806, "b": 6.888, "c": 9.663}, "sites": [["Ni", "4c", 0.25, 0.25, 0.25], ["Rh", "4a", 0, 0, 0], ["Rh", "4e", 0, 0.25, 0.6273], ["S", "8h", 0, 0.0221, 0.2442], ["S", "8i", 0.2343, 0.25, 0.0133]], "relaxed_in": "r²SCAN", "before_relaxation": {"source": "a calculated one from the Alexandria database", "space_group": "Imma", "cell": {"a": 6.826, "b": 6.885, "c": 9.848}, "sites": [["Ni", "4c", 0.25, 0.25, 0.25], ["Rh", "4a", 0, 0, 0], ["Rh", "4e", 0, 0.25, 0.6251], ["S", "8h", 0, 0.0199, 0.2416], ["S", "8i", 0.2362, 0.25, 0.0169]]}}, "notes_on_the_results": {"notes": ["Through its 6 S, Ni shares edges with 2 Ni and 4 Rh, and corners with 6 Rh. Through its 6 S, Rh1 shares edges with 4 Ni and 2 Rh, and corners with 6 Rh (Rh–S–Rh 120 to 121°). Through its 4 S, Rh2 shares corners with 6 Ni and 6 Rh (Rh–S–Rh 120 to 121°).", "The crystal lies 79 meV per atom above another structure of this formula, one from the Materials Project in space group Fd-3m. That structure has a formation energy of −0.588 eV per atom and 16.1 Å³ per atom, and is listed with 14 atoms in its primitive cell. On its own mesh of k-points, that structure's gap is zero in r²SCAN. The Materials Project or the COD lists a sample in that space group.", "No lower state came from starting with parallel or opposed spins."]}, "run_times": {"relaxation_and_ground_state": ["The learned potential PET-OMat, first guess at the structure, which DFT may not use (14 atoms): 11 s on 4 vCPUs (AMD EPYC).", "r²SCAN single point, 3 runs (14 atoms): from 19 s (200 k-points, light settings) to 36 s (48 k-points, spin-polarised) on 4 vCPUs (Intel Xeon), summing to 76 s.", "r²SCAN single point, 9 runs: from 12 s (14 atoms, 200 k-points, spin-polarised, light settings) to 60 s (28 atoms, 108 k-points, spin-polarised, light settings) on 16 vCPUs (Intel Xeon), summing to 4.7 min.", "r²SCAN relaxation, 2 runs (14 atoms): 9 s (192 k-points, 6 steps) and 31 s (400 k-points, 5 steps) on 16 vCPUs.", "r²SCAN single point with band energies (14 atoms, 192 k-points, bands at 176 k-points): 17 s on 16 vCPUs (Intel Xeon).", "Together these used 95 vCPU-minutes."]}}